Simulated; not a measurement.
{"formula": "Lu2O3", "space_group": "Ia-3", "property": "the elastic constants, and the bulk, shear and Young's moduli", "method": {"name": "small strains, starting from the crystal as relaxed in PBE", "program": "our DFT code", "run_in": "PBE", "as_run": ["Our DFT code strained the relaxed crystal, in PBE."], "in_general": "The cell is strained slightly along each independent direction, its atoms are relaxed, and the elastic constants are read from the stresses, in the ground state's own method and magnetic order. The moduli are Hill's means for a dense polycrystal at 0 K. They say how a perfect crystal gives at first, and nothing of when it yields or breaks. Our DFT code, VASP or ABINIT gives the forces and stresses, and our own scripts fit the constants to them. Outside our DFT code they also relax the atoms, and they correct VASP's stress for its cutoff."}, "notes": ["Our DFT code strained the relaxed crystal, in PBE."], "structure": {"cell": {"a": 10.443}, "sites": [["Lu", "8a", 0, 0, 0], ["Lu", "24d", 0.2831, 0, 0.25], ["O", "48e", 0.0975, 0.1417, 0.6298]], "relaxed_in": "PBE", "starting_structure": "a published one from the Crystallography Open Database, whose coordinates are uncertain"}, "values": {"bulk_modulus_in_GPa": 148, "shear_modulus_in_GPa": 69, "Young's_modulus_in_GPa": 180}, "notes_on_the_results": {"notes": ["Elastic constants in GPa (atoms relaxed under strains of about 1%): C₁₁ = 228, C₁₂ = 108, C₄₄ = 76.5.", "A polycrystal, by Hill's mean: bulk modulus 148 GPa, shear modulus 69.4 GPa, Young's modulus 180 GPa, Poisson's ratio 0.30."]}, "run_times": {"this_calculation": ["Our DFT code, PBE relaxation in a fixed cell for the elastic constants, 3 runs (40 atoms, 32 k-points): from 13 s (3 steps) to 41 s (4 steps) on 16 vCPUs, summing to 81 s."]}}